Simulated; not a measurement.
{"formula": "YSeF", "space_group": "P2_1/m", "property": "point defect", "of": {"defect": "S on F's site", "site": ["F", "2e", 1.0189, 0.25, 0.5501]}, "method": {"name": "r²SCAN supercell at one k-point, searched from several starting structures in PBEsol, corrected for its size, and set against HSE06's band edges", "program": "VASP 6.6.1, with our DFT code for the band edges and the permittivity, and pydefect 0.10.1 for the correction", "known_error": "Twenty-four acceptors' levels were 0.26 eV from measured ones on average, and mostly too deep, and localised holes were up to 0.8 eV too deep; formation energies were 0.5 eV off for Schottky and Frenkel pairs, nearly all in halides, and a like calculation of neutral oxygen vacancies was 0.8 eV off."}, "notes": ["The remaining notes are on the crystal's structure and ground state.", "The gap in r²SCAN is typically 20 to 30% too narrow, by our tests."], "caution": "Some of these results are doubtful; see the notes after them.", "structure": {"cell": {"a": 9.982, "b": 4.086, "c": 13.033, "beta": 104.73}, "sites": [["Y", "2e", 0.0389, 0.25, 0.3799], ["Y", "2e", 0.377, 0.25, 0.8864], ["Y", "2e", 0.5443, 0.25, 0.3726], ["Y", "2e", 0.8831, 0.25, 0.8609], ["Se", "2e", 0.1602, 0.25, 0.9885], ["Se", "2e", 0.3289, 0.25, 0.4819], ["Se", "2e", 0.5868, 0.25, 0.7708], ["Se", "2e", 0.7579, 0.25, 0.2642], ["F", "2e", 0.0859, 0.25, 0.2062], ["F", "2e", 0.5503, 0.25, 0.0444], ["F", "2e", 0.9128, 0.25, 0.6935], ["F", "2e", 1.0189, 0.25, 0.5501]], "relaxed_in": "r²SCAN", "starting_structure": "a calculated one from the Materials Project"}, "values": {"host_band_gap_eV": 3.05, "stable_charges": [1, 0, -1], "transition_levels": [{"charges": "+1/0", "above_valence_band_eV": null, "below_conduction_band_eV": null}, {"charges": "0/-1", "above_valence_band_eV": 0.86, "below_conduction_band_eV": 2.19, "kind": "hole localised at the defect"}], "formation_energy_with_fermi_level_at_valence_band_top_eV": {"+1": 1.45, "0": 1.53, "-1": 2.4}, "formation_energy_with_fermi_level_in_mid_gap_eV": 0.87, "growth_for_these_energies": {"favours_the_defect": "most", "chemical_potentials_from_elements_at_0_K_eV": {"S": -0.4, "F": -4.15}, "in_equilibrium_with": ["the phases into which the crystal would decompose, in its place", "elemental Se", "solid YF₃ from the Materials Project", "solid Y₂Se₃ from the Materials Project", "solid YSF from the Materials Project"]}, "unpaired_electrons": {"+1": 0, "0": 1, "-1": 0}, "capture_of_a_carrier": {"charge_before": 0, "captures": "electron", "zero_phonon_line_eV": 2.19, "relaxation_energy_eV": 1.06, "mean_phonon_energy_meV": 31, "huang_rhys_factor": 34.5, "classical_barrier_to_nonradiative_capture_eV": 0.3, "emission_peak_if_radiative_eV": 1.13, "emission_width_at_300_K_eV": 0.58}}, "ground_state": {"method": "r²SCAN", "program": "our DFT code", "energy_above_hull_meV_per_atom": 12, "magnetic_order": "none"}, "notes_on_the_results": {"notes": ["Charges from +1 to −1 were calculated, in a supercell of 72 atoms whose images lie 10.0 Å apart. There, at one mean-value k-point, away from Γ, VASP relaxed twelve defect structures with PBEsol, and then, with r²SCAN, the best at each charge that the defect held. A relaxation stops, often at its first step in the second functional, once it is predicted to gain under 4 meV more in the first or 8 meV in the second, and that gain is counted. One that runs out of steps may have up to 50 meV left. The size correction (after Kumagai and Oba) uses a static permittivity of 12.8 to 13.7 by axis. Of three sites it is on the one that is lowest at a charge of −1, by 0.00 and 0.02 eV in PBEsol. Its other charges were started only there, and on another site its levels may differ. Of the four sites that F has, only three were calculated.", "Aligned by the mean electrostatic potential, HSE06's valence-band top lies 0.29 eV below r²SCAN's, and its conduction-band bottom 0.19 eV above r²SCAN's, whose gap is 2.58 eV with the supercell's settings. Unless it is said below, a deep level stays put while those edges move, so its depth changes by that edge's shift.", "The level (+1/0) isn't settled, since if the localised hole comes out too deep, it comes out too near the valence band. The crossing (+1/−1) doesn't depend on that, and lies 0.47 eV above the valence-band top. At the level (0/−1) the hole is localised on and around one Se (one with 4 Y neighbours). Its energy is taken from the orbital that it empties, in the distorted cell with that orbital filled, since r²SCAN would spread it out, and moves with the valence-band top from r²SCAN to HSE06.", "At a charge of −1, it has 4 Y at 2.61 to 2.74 Å and 3 F at 2.82 to 2.85 Å, where F had 3 Y at 2.28 to 2.37 Å and 3 F at 2.37 to 2.40 Å, and lies 1.4 Å off the site, and 2 F atoms have moved 0.9 Å off their sites. At a charge of +1, it has 1 Se at 2.20 Å and 1 Y at 2.62 Å, where F had 3 Y at 2.28 to 2.37 Å and 3 F at 2.37 to 2.40 Å (of which 2 Y are now 2.88 Å away and 3 F are now 2.72 to 2.88 Å away), and lies 1.0 Å off the site. At a charge of 0 the defect has the localised hole. 37% of its orbital is on one Se, with 27% on one S nearby. The Se's 4 bonds to Y, of 2.80 to 2.92 Å, lengthen by between 0.03 and 0.11 Å.", "These energies put the crystal 12 meV per atom above its competing phases of other formulas, which is within the functional's error, so it is taken as level with them, which narrows the chemical potentials' range or fixes them.", "At a charge of 0 the defect can capture an electron from the conduction-band bottom, which frees 2.19 eV. The atoms then move, by 4.5 amu^½ Å in mass-weighted distance, and give 1.06 eV to phonons, so the emission peaks at 1.13 eV. Of that relaxation, 0.20 eV is the correction for the cell's size, mostly for the ions' polarisation beyond it. The motion and its forces are only those within the cell. By the forces that set off that motion, the phonons' mean energy is 31 meV, and so the Huang–Rhys factor is 34. That makes the band 0.42 eV wide at half its height in the cold, and 0.58 eV at 300 K. The two states' parabolas cross 0.30 eV up, which is the classical barrier to capture without light. Any error in HSE06's gap passes into these energies. Stiff modes rule the phonons' mean energy, so the Huang–Rhys factor is a lower bound. In our tests in GaN, this method's emission peaks were 0.15 to 0.9 eV too low.", "These numbers aren't settled, and are only for information. Counted from the valence-band top, the runs put the level (+1/0) at 0.08 eV.", "F₂ is taken as no richer than at 1000 K and 1 bar, and all else is at 0 K. With the Fermi level less than 0.66 eV below the conduction-band bottom its energy is below zero, so it would form until it had pushed the Fermi level back.", "Only the nearest neighbours are listed, so longer bonds may be left out. HSE06 often makes so wide a gap too narrow, by a few tenths of an eV or, in the widest, by over 2 eV, so levels may lie further from one edge or both than is given, and one just inside the true gap may be missed. The edges' error also passes into the formation energies of charged states, and of those with a shallow or localised carrier."]}, "run_times": {"this_property": ["Our DFT code, r²SCAN single point (24 atoms, 18 k-points): 19 s on 4 vCPUs (AMD EPYC).", "Our DFT code, HSE06 single point with band energies (24 atoms, 18 k-points, bands at 2 k-points): 4.5 min on 16 vCPUs (AMD EPYC).", "Our DFT code, r²SCAN single point with band energies (24 atoms, 36 k-points, bands at 4 k-points): 11 s on 16 vCPUs (AMD EPYC).", "Our DFT code, r²SCAN DFPT Γ-point phonons, permittivity and Born charges with their ground state (24 atoms, 36 k-points, further k-points of its own for the field's response): 3.0 min on 16 vCPUs (AMD EPYC).", "pydefect, finite-size charge corrections, 13 runs: 2 to 3 s each on 4 vCPUs, summing to 28 s.", "Its runs, timed or not, include those on the perfect crystal, and any on an element, but not those behind its hull of competing phases."]}}